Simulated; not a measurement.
{"formula": "Ti8C4O3N", "space_group": "R-3m", "property": "electric field gradients and quadrupole couplings", "method": {"name": "r²SCAN", "program": "dft", "known_error": "In our tests on 74 crystals, 83 quadrupole couplings of various elements lay typically 10% from the measured ones, and within 25% four times in five, though small ones can be far off."}, "notes": ["The gradients are for atoms at rest. Vzz is the tensor's principal value of largest size. A coupling is the size of eQVzz/h, for the isotope's tabulated quadrupole moment Q (Stone, IAEA, INDC(NDS)-0833, 2021). A site's number counts its element's sites in the structure's order."], "caution": "Some of these results are doubtful; see the notes after them.", "values": {"sites": {"Ti1": {"Vzz_1e21_V_per_m2": 1.05, "asymmetry": 0.0, "isotope": "49Ti", "quadrupole_coupling_size_MHz": 6.28, "highest_NQR_line_MHz": 1.35}, "Ti2": {"Vzz_1e21_V_per_m2": -2.43, "asymmetry": 0.48, "isotope": "49Ti", "quadrupole_coupling_size_MHz": 14.5, "highest_NQR_line_MHz": 3.04}, "C1": {"Vzz_1e21_V_per_m2": 0.19, "asymmetry": 0.0}, "C2": {"Vzz_1e21_V_per_m2": 0.19, "asymmetry": 0.81}, "O": {"Vzz_1e21_V_per_m2": -0.4, "asymmetry": 0.9, "isotope": "17O", "quadrupole_coupling_size_MHz": 0.245, "highest_NQR_line_MHz": 0.066}, "N": {"Vzz_1e21_V_per_m2": -0.36, "asymmetry": 0.0, "Vzz_axis": "along c", "isotope": "14N", "quadrupole_coupling_size_MHz": 0.176, "highest_NQR_line_MHz": 0.132}}}, "structure": {"cell": {"a": 6.051, "c": 15.03}, "sites": [["Ti", "6c", 0, 0, 0.2571], ["Ti", "18h", 0.1628, 0.8372, 0.5885], ["C", "3a", 0, 0, 0], ["C", "9e", 0.5, 0, 0], ["O", "9d", 0.5, 0, 0.5], ["N", "3b", 0, 0, 0.5]], "relaxed_in": "r²SCAN", "starting_structure": "a calculated one from the Alexandria database"}, "ground_state": {"method": "r²SCAN", "program": "dft", "energy_above_hull_meV_per_atom": 5, "magnetic_order": "none"}, "notes_on_the_results": {"notes": ["By Löwdin's projections, N's p orbital along the axis of Vzz holds 1.44 electrons, and the two across it 1.45 each on average. These counts move charge from anions to cations, so they compare only between sites with like neighbours, and to about 0.03 electron. In our tests an imbalance of under 0.2 electron followed the gradient poorly.", "At Ti1, Ti2, C1, C2 and O, a coarser mesh of k-points may change the gradient by up to a quarter, or by 0.04 × 10²¹ V/m² where it is small.", "Where the asymmetry is near 1, Vzz's sign and axis say little."]}, "run_times": {"this_property": ["r²SCAN single point with electric field gradients (16 atoms, 11×11×11 k-mesh): 12 s on 16 vCPUs (AMD EPYC).", "r²SCAN single point with electric field gradients (16 atoms, 8×8×8 k-mesh): 18 s on 4 vCPUs (AMD EPYC).", "r²SCAN single point (16 atoms, 11×11×11 k-mesh): 16 s on 16 vCPUs (AMD EPYC).", "Together these used 8.7 vCPU-minutes."]}}